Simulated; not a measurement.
{"formula": "SrCaZn2Sn2", "space_group": "P-3m1", "property": "electric field gradients and quadrupole couplings", "method": {"name": "r²SCAN", "program": "dft", "known_error": "In our tests on 74 crystals, 83 quadrupole couplings of various elements lay typically 10% from the measured ones, and within 25% four times in five, though small ones can be far off."}, "notes": ["The gradients are for atoms at rest. Vzz is the tensor's principal value of largest size. A coupling is the size of eQVzz/h, for the isotope's tabulated quadrupole moment Q (Stone, IAEA, INDC(NDS)-0833, 2021).", "Spin–orbit coupling is left out, which can move the gradients at and beside Sn. In our tests it moved some heavy elements' by next to nothing, and Bi's in Bi₂Se₃ by over half."], "caution": "Some of these results are doubtful; see the notes after them.", "values": {"sites": {"Sr": {"Vzz_1e21_V_per_m2": -0.02}, "Ca": {"Vzz_1e21_V_per_m2": 0.12, "asymmetry": 0.0, "isotope": "43Ca", "quadrupole_coupling_size_MHz": 0.121, "highest_NQR_line_MHz": 0.026}, "Zn": {"Vzz_1e21_V_per_m2": 9.78, "asymmetry": 0.0, "Vzz_axis": "along c", "isotope": "67Zn", "quadrupole_coupling_size_MHz": 28.9, "highest_NQR_line_MHz": 8.66}, "Sn": {"Vzz_1e21_V_per_m2": -4.3, "asymmetry": 0.0}}}, "structure": {"cell": {"a": 4.578, "c": 8.783}, "sites": [["Sr", "1a", 0, 0, 0], ["Ca", "1b", 0, 0, 0.5], ["Zn", "2d", "1/3", "2/3", 0.2745], ["Sn", "2d", "1/3", "2/3", 0.7394]], "relaxed_in": "r²SCAN", "starting_structure": "a calculated one from the Open Quantum Materials Database"}, "ground_state": {"method": "r²SCAN", "program": "dft", "energy_above_hull_meV_per_atom": 10, "magnetic_order": "none"}, "notes_on_the_results": {"notes": ["At Sr, Ca and Sn, a coarser mesh of k-points may change the gradient by up to a quarter, or by 0.04 × 10²¹ V/m² where it is small.", "At Sr the asymmetry comes out as 0.00, and 87Sr's coupling and highest NQR line as 0.126 and 0.021 MHz. Only Vzz is given as a value, and it shows only that the gradient is near zero, since in a metal so small a one may be mostly the k-mesh's noise.", "The remaining notes are on the crystal's structure and ground state.", "The crystal's relaxation began in space group P3m1 with 6 atoms in the primitive cell, and ended within 0.03 Å of the higher symmetry of space group P-3m1."]}, "run_times": {"this_property": ["r²SCAN single point with electric field gradients (6 atoms, 3,087 k-points): 13 s on 16 vCPUs (AMD EPYC).", "r²SCAN single point with electric field gradients (6 atoms, 1,536 k-points): 21 s on 4 vCPUs (AMD EPYC).", "Together these used 4.9 vCPU-minutes."]}}